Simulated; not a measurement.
{"formula": "AcBeGaO4", "space_group": "I-4", "property": "relaxed structure and formation energy", "method": {"name": "r²SCAN", "program": "dft", "known_error": "On oxides and halides in our tests, it missed measured formation enthalpies by 0.07 eV per atom and volumes by 1% on average."}, "notes": ["A learned potential took the relaxation's first steps, and DFT finished it. No distortion of lower symmetry was looked for, except any that an order of spins or orbitals brings, so the crystal may be unstable against one.", "The values with spin–orbit coupling rest on a further run, with no atom moved. All the others leave it out.", "The hull is built from a list of measured and predicted phases of these elements, in the same method. Most of those were relaxed by a learned potential and then loosely by DFT, which in a few left the potential's cell as it was.", "Our list of phases has no other structure of this formula, so none was compared.", "Actinium has no stable isotope, so this crystal is radioactive.", "The gap in r²SCAN is typically 20 to 30% too narrow, by our tests."], "structure": {"cell": {"a": 5.233, "c": 7.063}, "sites": [["Be", "2a", 0, 0, 0], ["Ga", "2c", 0, 0.5, 0.25], ["Ac", "2d", 0, 0.5, 0.75], ["O", "8g", 0.1385, 0.2414, 0.1068]], "relaxed_in": "r²SCAN", "before_relaxation": {"source": "a calculated one from the Alexandria database", "space_group": "I-4", "cell": {"a": 5.264, "c": 7.127}, "sites": [["Be", "2a", 0, 0, 0], ["Ga", "2c", 0, 0.5, 0.25], ["Ac", "2d", 0, 0.5, 0.75], ["O", "8g", 0.1412, 0.24, 0.1071]]}}, "values": {"formation_energy_eV_per_atom": -2.889, "energy_above_hull_meV_per_atom": 78, "cohesive_energy_eV_per_atom": 5.96, "band_gap_eV": 4.32, "gap_is_direct": false, "least_direct_gap_eV": 4.39, "density_g_per_cm3": 6.35, "volume_Å3_per_atom": 13.82, "magnetic_order": "none", "formation_energy_with_spin_orbit_eV_per_atom": -2.887, "band_gap_with_spin_orbit_eV": 4.23, "least_direct_gap_with_spin_orbit_eV": 4.23, "dimensions_of_bonding": 3, "is_polar": false, "nearest_neighbours_Å": {"Be–O": 1.64, "Ga–O": 1.84, "Ac–O": 2.49}, "neighbours": {"Be": "4 O at 1.64 Å [BeO₄ tetrahedron, angles 102 to 125°]", "Ga": "4 O at 1.84 Å [GaO₄ tetrahedron]", "Ac": "8 O (4 at 2.49 and 4 at 2.95 Å)", "O": "1 Be at 1.64 Å, 1 Ga at 1.84 Å and 2 Ac at 2.49 and 2.95 Å"}, "shortest_distances_of_other_pairs_Å": {"Be–Ga": 3.16, "Be–Ac": 3.16, "Ga–Ac": 3.53}, "lowest_mixture_of_other_formulas": [{"formula": "AcGaO3", "space_group": "Pm-3m", "share_of_atoms": 0.714, "formation_energy_eV_per_atom": -2.963, "structure_is_from": "the Materials Project"}, {"formula": "BeO", "space_group": "P6_3mc", "share_of_atoms": 0.286, "formation_energy_eV_per_atom": -2.978, "structure_is_from": "the Materials Project"}], "energy_above_that_mixture_meV_per_atom": 78}, "notes_on_the_results": {"notes": ["Through its 4 O, Be shares edges with 4 Ac, and corners with 4 Ga. Through its 4 O, Ga shares edges with 2 Ac, and corners with 4 Be and 4 Ac. Through its 8 O, Ac shares edges with 4 Be and 2 Ga, and corners with 4 Ga and 8 Ac.", "The formation energy is relative to hcp Be, α-Ga, fcc Ac and O₂ molecules.", "No moments survive from a start with parallel spins.", "The band gap is indirect, from a point near k = (0.17, 0.12, 0.04) to Γ. At their nearest, the two edges' k-points lie 0.25 Å⁻¹ apart. The least direct gap lies at Γ. Here k is in the reciprocal axes of the conventional cell."]}, "run_times": {"relaxation_and_ground_state": ["The learned potential PET-MAD, first guess at the structure, which DFT may not use (7 atoms): 17 s on 4 vCPUs (AMD EPYC).", "r²SCAN single point, 3 runs (7 atoms): from 4 s (4×4×4 k-mesh) to 24 s (108 k-points, spin-polarised) on 4 vCPUs (Intel Xeon), summing to 49 s.", "r²SCAN relaxation (7 atoms, 108 k-points, 5 steps): 38 s on 4 vCPUs (Intel Xeon).", "r²SCAN single point with band energies, 2 runs (7 atoms, 108 k-points): 10 s (bands at 13 k-points) and 21 s (bands at 78 k-points) on 4 vCPUs (Intel Xeon).", "r²SCAN+SOC single point with band energies (7 atoms, 4×4×4 k-mesh, bands at 11 k-points): 17 s on 4 vCPUs (Intel Xeon).", "Together these used 10 vCPU-minutes."]}}